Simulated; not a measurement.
{"formula": "Sc3ZrCu2", "space_group": "P4/mmm", "property": "relaxed structure and formation energy", "method": {"name": "r²SCAN", "program": "dft", "known_error": "On alloys and other crystals with few anions or none in our tests, it missed measured formation enthalpies by 0.05 eV per atom and volumes by 1.5% on average. Its competing phases and elements may have used one too. Put on one zero, their energies agreed within 0.13 meV per atom in nine of ten, but about one magnetic run in fifty ended in another state."}, "notes": ["A learned potential took the relaxation's first steps, and DFT finished it. No distortion of lower symmetry was looked for, except any that an order of spins or orbitals brings, so the crystal may be unstable against one.", "The hull is built from a list of measured and predicted phases of these elements, in the same method. Most of those were relaxed by a learned potential and then loosely by DFT, which in a few left the potential's cell as it was.", "In our tests the cohesive energies of 22 transition metals missed by 0.4 eV per atom on average, and a compound carries its elements' errors in proportion.", "The states at the Fermi level are averaged over about 0.1 eV.", "A label such as Sc1 counts that element's sites, in the structure's order.", "The formation energy is relative to hcp Sc (ferromagnetic in r²SCAN, unlike the real metal; the moments lower that metal by about 40 meV per Sc atom), ω-Zr (lower in r²SCAN than its usual form) and fcc Cu.", "Our list of phases has no other structure of this formula, so none was compared."], "caution": "Some of these results are doubtful; see the notes after them.", "values": {"formation_energy_eV_per_atom": -0.164, "energy_above_hull_meV_per_atom": 31, "cohesive_energy_eV_per_atom": 4.42, "band_gap_eV": 0.0, "states_at_fermi_level_per_eV_per_atom": 0.78, "unenhanced_sommerfeld_coefficient_mJ_per_K2_per_mol_of_atoms": 1.83, "density_g_per_cm3": 5.08, "volume_Å3_per_atom": 19.24, "magnetic_order": "antiferromagnetic", "kind_of_order_is_decided_in_this_method": false, "net_moment_μB_per_formula_unit": 0.0, "dimensions_of_bonding": 3, "is_polar": false, "nearest_neighbours_Å": {"Sc–Cu": 2.8, "Zr–Zr": 3.23}, "neighbours": {"Sc1": "8 Cu at 2.80 Å and 6 Sc (4 at 3.23 and 2 at 3.26 Å)", "Sc2": "4 Cu at 2.81 Å, 5 Sc (4 at 3.23 and 1 at 3.26 Å) and 4 Zr at 3.23 Å", "Zr": "4 Zr at 3.23 Å and 8 Sc at 3.23 Å [cuboctahedron]", "Cu": "8 Sc (4 at 2.80 and 4 at 2.81 Å) and 5 Cu (4 at 3.23 and 1 at 3.25 Å)"}, "shortest_distances_of_other_pairs_Å": {"Zr–Cu": 3.92}, "lowest_mixture_of_other_formulas": [{"formula": "Sc2Cu", "space_group": "Pnma", "share_of_atoms": 0.438, "formation_energy_eV_per_atom": -0.205, "structure_is_by_analogy": true}, {"formula": "ScCu", "space_group": "Pm-3m", "share_of_atoms": 0.375, "formation_energy_eV_per_atom": -0.27, "structure_is_from": "the Materials Project"}, {"formula": "ScZr8", "space_group": "P6/mmm", "share_of_atoms": 0.188, "formation_energy_eV_per_atom": -0.02, "structure_is_by_analogy": true}], "energy_above_that_mixture_meV_per_atom": 31}, "structure": {"cell": {"a": 3.226, "c": 11.093}, "sites": [["Sc", "1a", 0, 0, 0], ["Sc", "2g", 0, 0, 0.2938], ["Zr", "1d", 0.5, 0.5, 0.5], ["Cu", "2h", 0.5, 0.5, 0.1465]], "relaxed_in": "r²SCAN", "before_relaxation": {"source": "a calculated one from the Alexandria database", "space_group": "P4/mmm", "cell": {"a": 3.239, "c": 11.088}, "sites": [["Sc", "1a", 0, 0, 0], ["Sc", "2g", 0, 0, 0.297], ["Zr", "1d", 0.5, 0.5, 0.5], ["Cu", "2h", 0.5, 0.5, 0.1473]]}}, "notes_on_the_results": {"notes": ["The relaxed crystal is itself among the listed phases, one from Alexandria.", "The magnetic order is undecided, since the lowest states are too close to rank with confidence. DFT often gives a metal weak moments that the real one lacks, so this one's may not be real."]}, "run_times": {"relaxation_and_ground_state": ["The learned potential PET-MAD, first guess at the structure, which DFT may not use (6 atoms): 9 s on 4 vCPUs (AMD EPYC).", "r²SCAN single point, 12 runs: from 8 s (6 atoms, 72 k-points, spin-polarised) to 39 s (12 atoms, 128 k-points, spin-polarised, light settings) on 4 vCPUs (AMD EPYC), summing to 3.5 min.", "r²SCAN single point (12 atoms, 512 k-points, spin-polarised): 25 s on 16 vCPUs (AMD EPYC).", "r²SCAN relaxation, 3 runs (spin-polarised): from 11 s (6 atoms, 324 k-points, 5 steps) to 34 s (12 atoms, 512 k-points, 4 steps) on 16 vCPUs (AMD EPYC), summing to 60 s.", "r²SCAN single point with band energies (12 atoms, 512 k-points, bands at 127 k-points, spin-polarised): 50 s on 16 vCPUs (AMD EPYC).", "Together these used 51 vCPU-minutes."]}}